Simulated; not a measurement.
{"formula": "Mo5CoRh6", "space_group": "Immm", "property": "relaxed structure and formation energy", "method": {"name": "r²SCAN", "program": "dft", "known_error": "On magnetic metals in our tests, it missed measured formation enthalpies by 0.08 eV per atom and volumes by 2% on average. Its competing phases and elements may have used any of our builds. Put on one zero, their energies agreed within 0.13 meV per atom in nine of ten, but about one magnetic run in fifty ended in another state."}, "notes": ["A learned potential took the relaxation's first steps, and DFT finished it. No distortion of lower symmetry was looked for, except any that an order of spins or orbitals brings, so the crystal may be unstable against one.", "The hull is built from a list of measured and predicted phases of these elements, in the same method. Most of those were relaxed by a learned potential and then loosely by DFT, which in a few left the potential's cell as it was.", "In our tests the cohesive energies of 22 transition metals missed by 0.4 eV per atom on average, and a compound carries its elements' errors in proportion.", "The states at the Fermi level are averaged over about 0.1 eV.", "A label such as Mo1 counts that element's sites, in the structure's order.", "The formation energy is relative to bcc Mo, ferromagnetic fcc Co (lower in r²SCAN than its usual form) and fcc Rh.", "Our list of phases has no other structure of this formula, so none was compared.", "r²SCAN puts the magnetic metals Cr, Fe and Co too low in energy beside many of their compounds, so one that has been made can seem unstable, most of all where that element is among its competing phases. In our tests, the formation energies of CoSb, Co₂P, Zr₂Co, HfCo₂, FeGe, FeSi and Cr₃Si lay about 0.1 to 0.2 eV per atom above measured ones, but those of Pt's alloys with Cr or Fe (CrPt₃, FePt, FePt₃ and Fe₃Pt) lay about as far below.", "r²SCAN can give a metal moments that are too large, or that the real one lacks, and can choose the wrong order."], "caution": "Some of these results are doubtful; see the notes after them.", "values": {"formation_energy_eV_per_atom": -0.133, "energy_above_hull_meV_per_atom": 60, "cohesive_energy_eV_per_atom": 5.59, "band_gap_eV": 0.0, "states_at_fermi_level_per_eV_per_atom": 0.64, "unenhanced_sommerfeld_coefficient_mJ_per_K2_per_mol_of_atoms": 1.5, "density_g_per_cm3": 11.28, "volume_Å3_per_atom": 14.18, "magnetic_order": "ferromagnetic", "kind_of_order_is_decided_in_this_method": false, "net_moment_μB_per_formula_unit": 1.87, "dimensions_of_bonding": 3, "is_polar": false, "nearest_neighbours_Å": {"Mo–Rh": 2.67, "Co–Rh": 2.68, "Mo–Mo": 2.71}, "neighbours": {"Mo1": "4 Mo at 2.71 Å and 8 Rh (4 at 2.73 and 4 at 2.76 Å) [cuboctahedron]", "Mo2": "8 Rh (2 at 2.67, 4 at 2.71 and 2 at 2.73 Å), 2 Co at 2.71 Å and 2 Mo at 2.73 Å [cuboctahedron]", "Mo3": "4 Mo (2 at 2.71 and 2 at 2.73 Å) and 8 Rh (6 at 2.72 and 2 at 2.75 Å) [cuboctahedron]", "Co": "8 Rh (4 at 2.68 and 4 at 2.71 Å) and 4 Mo at 2.71 Å [cuboctahedron]", "Rh1": "6 Mo (2 at 2.67, 2 at 2.75 and 2 at 2.76 Å), 2 Co at 2.68 Å and 4 Rh at 2.72 Å [cuboctahedron]", "Rh2": "7 Mo (2 at 2.71, 3 at 2.72 and 2 at 2.73 Å), 1 Co at 2.71 Å and 4 Rh (2 at 2.71 and 2 at 2.72 Å) [cuboctahedron]"}, "shortest_distances_of_other_pairs_Å": {"Co–Co": 3.84}, "lowest_mixture_of_other_formulas": [{"formula": "MoRh2", "space_group": "Pnma", "share_of_atoms": 0.75, "formation_energy_eV_per_atom": -0.256, "structure_is_from": "Alexandria"}, {"formula": "Mo", "share_of_atoms": 0.167}, {"formula": "Co", "share_of_atoms": 0.083}], "energy_above_that_mixture_meV_per_atom": 60}, "structure": {"cell": {"a": 3.838, "b": 7.694, "c": 11.527}, "sites": [["Mo", "2a", 0, 0, 0], ["Mo", "4i", 0, 0, 0.334], ["Mo", "4j", 0.5, 0, 0.1655], ["Co", "2d", 0.5, 0, 0.5], ["Rh", "4h", 0, 0.2428, 0.5], ["Rh", "8l", 0, 0.2513, 0.1667]], "relaxed_in": "r²SCAN", "before_relaxation": {"source": "a calculated one from the Alexandria database", "space_group": "Immm", "cell": {"a": 3.862, "b": 7.761, "c": 11.599}, "sites": [["Mo", "2a", 0, 0, 0], ["Mo", "4i", 0, 0, 0.3352], ["Mo", "4j", 0.5, 0, 0.1657], ["Co", "2d", 0.5, 0, 0.5], ["Rh", "4h", 0, 0.244, 0.5], ["Rh", "8l", 0, 0.2526, 0.1661]]}}, "notes_on_the_results": {"notes": ["The magnetic order is undecided, since the lowest states are too close to rank with confidence."]}, "run_times": {"relaxation_and_ground_state": ["The learned potential PET-OMat, first guess at the structure, which DFT may not use (12 atoms): 9 s on 4 vCPUs (AMD EPYC).", "r²SCAN single point, 3 runs (12 atoms): from 11 s (48 k-points, spin-polarised) to 24 s (189 k-points, light settings) on 4 vCPUs, summing to 49 s.", "r²SCAN single point, 9 runs (spin-polarised): from 8 s (12 atoms, 288 k-points, light settings) to 71 s (48 atoms, 108 k-points, light settings) on 16 vCPUs, summing to 3.8 min.", "r²SCAN relaxation, 3 runs (spin-polarised): from 16 s (12 atoms, 288 k-points, 5 steps) to 40 s (24 atoms, 270 k-points, 4 steps) on 16 vCPUs (AMD EPYC), summing to 79 s.", "r²SCAN single point with band energies (12 atoms, 540 k-points, bands at 192 k-points, spin-polarised): 31 s on 16 vCPUs (AMD EPYC).", "Together these used 94 vCPU-minutes."]}}